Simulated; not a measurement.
{"formula": "HfZrCS", "space_group": "P-3m1", "property": "Bader charges", "method": {"name": "r²SCAN, with Bader's analysis of the density", "program": "our DFT code", "known_error": "In our tests on over 100 crystals, our DFT code's and VASP's mean charges of an element differed by 0.01 e in the median, and by about 0.3 e at most, in perchlorates, where our DFT code's match a calculation with all the electrons."}, "notes": ["Sites are numbered by element in the order of the structure's list, and are given only where an element's atoms differ by 0.05 e or more.", "A Bader charge is not an oxidation state: in a salt it's usually smaller, and in an alloy it also counts how the atoms share the space.", "Our own script averages the atoms' charges, and gives any maximum of the density on a bond between two like atoms of a non-metal or metalloid to those atoms.", "Electrons between the atoms, as in an electride, count as an atom's unless the density has a maximum there.", "The values leave out spin–orbit coupling."], "structure": {"cell": {"a": 3.402, "c": 12.117}, "sites": [["Hf", "2d", "1/3", "2/3", 0.0988], ["Zr", "2d", "1/3", "2/3", 0.399], ["C", "1a", 0, 0, 0], ["C", "1b", 0, 0, 0.5], ["S", "2d", "1/3", "2/3", 0.7542]], "relaxed_in": "r²SCAN", "starting_structure": "a calculated one from the Open Quantum Materials Database"}, "values": {"mean_charges_e": {"Hf": 1.88, "Zr": 1.79, "C": -2.25, "S": -1.42}, "charges_of_unlike_sites_e": {"C1": -2.28, "C2": -2.21}, "mean_basin_volumes_Å3": {"Hf": 12.3, "Zr": 12.7, "C": 14.7, "S": 21.1}}, "ground_state": {"method": "r²SCAN", "program": "our DFT code", "energy_above_hull_meV_per_atom": 1, "magnetic_order": "none"}, "run_times": {"this_property": ["Our DFT code, r²SCAN single point with Bader charges (8 atoms, 900 k-points): 38 s on 4 vCPUs (Intel Xeon)."]}}